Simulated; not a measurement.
{"formula": "Ti4VGa3", "space_group": "I4/mmm", "property": "relaxed structure and formation energy", "method": {"name": "r²SCAN", "program": "dft", "known_error": "On alloys and other crystals with few anions or none in our tests, it missed measured formation enthalpies by 0.05 eV per atom and volumes by 1.5% on average. Its competing phases and elements may have used any of our builds. Put on one zero, their energies agreed within 0.13 meV per atom in nine of ten, but about one magnetic run in fifty ended in another state."}, "notes": ["A learned potential took the relaxation's first steps, and DFT finished it. No distortion of lower symmetry was looked for, except any that an order of spins or orbitals brings, so the crystal may be unstable against one.", "The hull is built from a list of measured and predicted phases of these elements, in the same method. Most of those were relaxed by a learned potential and then loosely by DFT, which in a few left the potential's cell as it was.", "In our tests the cohesive energies of 22 transition metals missed by 0.4 eV per atom on average, and a compound carries its elements' errors in proportion.", "The states at the Fermi level are averaged over about 0.1 eV.", "A label such as Ga1 counts that element's sites, in the structure's order.", "The formation energy is relative to ω-Ti (lower in r²SCAN than its usual form), bcc V and α-Ga."], "values": {"formation_energy_eV_per_atom": -0.431, "energy_above_hull_meV_per_atom": 59, "cohesive_energy_eV_per_atom": 4.42, "band_gap_eV": 0.0, "states_at_fermi_level_per_eV_per_atom": 0.28, "unenhanced_sommerfeld_coefficient_mJ_per_K2_per_mol_of_atoms": 0.65, "density_g_per_cm3": 6.12, "volume_Å3_per_atom": 15.33, "magnetic_order": "none", "dimensions_of_bonding": 3, "is_polar": false, "nearest_neighbours_Å": {"Ti–Ga": 2.68, "Ti–V": 2.69}, "neighbours": {"Ti": "6 Ga (2 at 2.68, 2 at 2.69 and 2 at 2.79 Å), 2 V at 2.69 Å and 6 Ti (4 at 3.10, 1 at 3.12 and 1 at 3.27 Å)", "V": "8 Ti at 2.69 Å and 6 Ga (2 at 3.09 and 4 at 3.10 Å)", "Ga1": "8 Ti at 2.69 Å and 4 V at 3.10 Å", "Ga2": "8 Ti (4 at 2.68 and 4 at 2.79 Å), 1 V at 3.09 Å and 4 Ga at 3.11 Å"}, "lowest_mixture_of_other_formulas": [{"formula": "Ti5Ga3", "space_group": "I4/mcm", "share_of_atoms": 0.5, "formation_energy_eV_per_atom": -0.507, "structure_is_from": "the Materials Project"}, {"formula": "Ti3V2Ga3", "space_group": "P6_3/mcm", "share_of_atoms": 0.5, "formation_energy_eV_per_atom": -0.45, "structure_is_by_analogy": true}], "energy_above_that_mixture_meV_per_atom": 48}, "structure": {"cell": {"a": 4.383, "c": 12.767}, "sites": [["Ti", "8g", 0, 0.5, 0.1221], ["V", "2a", 0, 0, 0], ["Ga", "2b", 0, 0, 0.5], ["Ga", "4e", 0, 0, 0.2423]], "relaxed_in": "r²SCAN", "before_relaxation": {"source": "a calculated one from the Alexandria database", "space_group": "I4/mmm", "cell": {"a": 4.389, "c": 12.922}, "sites": [["Ti", "8g", 0, 0.5, 0.1217], ["V", "2a", 0, 0, 0], ["Ga", "2b", 0, 0, 0.5], ["Ga", "4e", 0, 0, 0.2429]]}}, "notes_on_the_results": {"notes": ["The crystal lies 59 meV per atom above another structure of this formula, one built by analogy with a form of Ti₄VSi₃, in space group I4/mcm. That structure has a formation energy of −0.490 eV per atom and 15.8 Å³ per atom, and is listed with 16 atoms in its primitive cell. On its own mesh of k-points, that structure's gap is zero in r²SCAN.", "The relaxed crystal is itself among the listed phases, one from Alexandria.", "No lower state came from starting with parallel spins.", "It has no gap, as the valence and conduction bands overlap, by at least 0.46 eV."]}, "run_times": {"relaxation_and_ground_state": ["The learned potential PET-OMat, first guess at the structure, which DFT may not use (8 atoms): 10 s on 4 vCPUs (Intel Xeon).", "r²SCAN single point, 5 runs (8 atoms): from 6 s (75 k-points, spin-polarised) to 36 s (256 k-points, spin-polarised, light settings) on 4 vCPUs, summing to 79 s.", "r²SCAN relaxation, 2 runs (8 atoms): 14 s (147 k-points, 5 steps) and 19 s (288 k-points, 4 steps) on 4 vCPUs (Intel Xeon).", "r²SCAN single point with band energies, 4 runs (8 atoms, 400 k-points): from 7 s (bands at 20 k-points) to 23 s (bands at 546 k-points) on 4 vCPUs, summing to 53 s.", "Together these used 12 vCPU-minutes."]}}